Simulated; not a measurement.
{"material": "amorphous SiO₂/largely crystalline HfO₂ with an oxide layer of 75% Zr and 25% Lu", "family": "dipole layers between amorphous silica and largely crystalline hafnia", "design": {"dopant": "Zr", "codopant": "Lu", "share": 25}, "added_cations_1e14_per_cm2": {"Lu": 1.81, "Zr": 5.44}, "method": "Learned potentials made this structure. NEP89 quenched the two films, and PET-MAD relaxed them, and then, with every mass set to 25 u, melted the middle of the stack at 5000 K, held it at 3200 K for 4.5 ps, cooled it to 1400 K in 9 ps and then to 100 K, and relaxed it. r²SCAN at 500 eV (PAW, Γ point, dipole correction) then relaxed it for up to 12 steps, towards 0.12 eV/Å. Atoms tagged 0 stayed where the potentials put them, and those tagged 2 moved as one body. The undoped stacks' and crystalline oxides' values were calculated beforehand in the DFT code, with the same PAW files. A threshold shift is the vacuum step of a blank, which is the same stack with a layer of HfO₂, less this stack's.", "check_against_measurements": "This method missed its check: for six elements, differences between mean shifts were 0.32 V off, where 0.25 was allowed and predicting no change gives 0.44. That supports a large change's direction, and not its size. The other quantities are unchecked. No measured shift was compared for Lu. No measured shift was compared for Zr.", "limits": "There is no silicon channel, gate metal or fixed charge, and the layer was put at the interface by hand. The potentials have no explicit long-range electrostatics. PET-MAD's energies favour large dipoles more than r²SCAN's do, so it probably exaggerates differences between layers. The slab's free faces can set its gap. The melt's height is fixed by an assumed volume for each oxide, which the added thickness mostly repeats.", "note": "This is one small glass. Its step scatters from glass to glass by 0.6 to 1.2 V, depending on the layer, so only the mean of many is a prediction. A state's shares are as the DFT code divides it among the atoms, and another division would give other shares.", "zero_of_the_shifts": "The blank only adds HfO₂ to HfO₂, which should shift nothing, yet its vacuum step lies 0.26 ± 0.05 V from that of the stack with no layer, for an unknown cause. So the zero of these shifts is unsure by about that much, and those from the blank were mostly more negative than the measured ones. This layer's mean shift is negative from the blank and positive from the stack with no layer, so the calculation doesn't show which way it moves a threshold.", "threshold_shift_of_all_cells_V": {"mean": -0.093, "standard_error": 0.061, "cells": 127, "mean_from_the_stack_with_no_layer": 0.165}, "r2SCAN": {"vacuum_step_hafnia_less_silica_eV": -1.658, "slab_gap_eV": 4.212, "highest_filled_state_shares": {"Si": 0.02, "O": 0.93, "Hf": 0.01, "Zr": 0.01, "Lu": 0.03}, "lowest_empty_state_shares": {"Si": 0.0, "O": 0.39, "Hf": 0.6, "Zr": 0.01, "Lu": 0.0}, "threshold_shift_V": 0.262, "largest_force_left_eV_per_angstrom": 0.073, "dopants": {"Lu": {"effective_coordination_number": 4.46, "oxygen_bond_angstrom": 2.163, "share_of_its_oxygens_on_Si": 0.88, "share_of_its_oxygens_on_Hf": 0.0}, "Zr": {"effective_coordination_number": 5.08, "oxygen_bond_angstrom": 2.08, "share_of_its_oxygens_on_Si": 0.35, "share_of_its_oxygens_on_Hf": 0.48}}, "Si_O_Si_bridges": 41, "oxygens_on_one_Si": 14, "O_O_bonds": 0}, "structure_from_the_learned_potentials": {"cell_angstrom": [10.5, 10.5, 29.0], "elements": "Si O O Si O O O O O O O O O O Si O O O O Si O Si O Si O O O Si O O Si O Si Si O O O O O Si O O Si Si Si Si Si O O O O O O Si Si O O O Si Si Si Si O O O O O O Si Si O O O O Hf O O Hf Hf O O Hf O O O O O Hf Hf O O Hf Hf O O Hf O O O O O Hf O O O Hf Hf Hf O O Hf O O O Hf O O O O O O O O Hf O Hf Hf Hf Hf O O O O O O O O Hf Hf Hf Hf O O O O O O O O Zr Zr O O O Zr O Zr Zr O Lu O Zr O O Lu O O", "tags": "10011111001101001000000010101101100110010001010000011001001111001111100122122122222111111222112121112121222112121222112211221121211122121222111111111111111111111111111", "positions_angstrom": [[5.868, 5.491, 9.86], [6.033, 1.217, 6.29], [3.886, 8.082, 8.606], [3.362, 5.243, 11.821], [0.856, 2.401, 11.615], [1.562, 9.389, 13.895], [10.002, 0.731, 9.833], [6.685, 4.139, 10.38], [4.447, 2.524, 8.016], [1.002, 2.716, 5.253], [3.16, 3.622, 12.072], [1.404, 4.529, 14.507], [8.086, 0.843, 7.976], [1.398, 7.675, 9.683], [3.244, 1.565, 8.546], [6.092, 9.52, 7.822], [1.899, 5.86, 11.486], [9.304, 9.105, 8.024], [6.905, 5.936, 6.018], [1.547, 9.244, 5.857], [5.449, 5.414, 8.269], [9.769, 4.477, 8.486], [0.288, 3.91, 7.385], [2.596, 6.413, 5.98], [6.79, 1.572, 10.214], [10.462, 9.365, 5.578], [7.944, 9.718, 10.236], [6.982, 0.121, 6.992], [4.014, 5.95, 13.143], [4.413, 5.447, 10.612], [2.14, 1.703, 5.868], [9.917, 7.064, 11.359], [5.212, 6.755, 13.923], [4.805, 9.402, 8.793], [7.857, 9.764, 5.924], [8.796, 3.302, 9.081], [2.958, 0.957, 12.512], [8.753, 5.523, 7.795], [1.642, 5.239, 5.382], [2.493, 2.244, 11.581], [5.622, 3.816, 6.117], [9.032, 7.354, 5.961], [8.516, 5.862, 6.231], [7.851, 1.483, 16.144], [4.952, 2.414, 6.466], [10.026, 1.472, 11.316], [9.152, 8.893, 6.389], [4.192, 6.049, 5.96], [2.104, 0.169, 5.316], [2.278, 7.878, 5.275], [9.487, 4.816, 5.37], [2.878, 1.909, 10.059], [9.994, 0.378, 12.467], [5.515, 5.344, 6.633], [2.284, 7.912, 8.357], [5.333, 9.743, 10.286], [2.138, 6.531, 7.535], [2.01, 1.713, 7.504], [8.904, 10.35, 9.009], [2.346, 0.321, 13.876], [0.675, 6.468, 10.569], [7.732, 2.932, 10.266], [3.814, 0.082, 8.384], [1.738, 9.137, 7.46], [0.141, 5.222, 9.629], [8.782, 2.539, 11.487], [6.784, 6.742, 10.244], [3.217, 0.168, 15.259], [6.608, 0.083, 10.858], [0.465, 4.179, 5.795], [3.65, 2.209, 5.518], [6.603, 10.428, 12.43], [7.198, 10.158, 23.681], [1.95, 3.147, 23.698], [7.442, 8.396, 19.507], [1.95, 10.152, 23.686], [4.393, 6.644, 23.747], [2.065, 8.371, 19.617], [5.822, 3.148, 22.207], [9.637, 3.151, 23.744], [7.197, 3.155, 23.674], [0.577, 10.153, 22.214], [9.639, 6.655, 23.738], [0.822, 1.439, 18.264], [8.561, 10.248, 19.736], [3.397, 1.154, 17.938], [3.342, 3.01, 19.749], [4.584, 3.072, 18.182], [7.39, 4.884, 19.516], [1.95, 6.655, 23.697], [4.393, 3.142, 23.742], [0.579, 3.154, 22.223], [2.136, 5.0, 19.681], [8.755, 4.692, 17.822], [9.962, 4.902, 21.929], [4.773, 10.114, 18.464], [1.986, 8.4, 21.734], [0.807, 10.148, 20.047], [6.066, 10.103, 20.068], [3.277, 8.797, 17.656], [7.234, 8.402, 21.729], [9.746, 6.777, 17.702], [9.961, 8.404, 21.923], [0.941, 6.618, 20.157], [1.989, 4.905, 21.741], [8.492, 8.403, 23.311], [3.242, 1.395, 23.32], [7.386, 1.418, 19.582], [3.403, 6.841, 19.628], [7.236, 4.91, 21.725], [2.235, 1.296, 19.719], [4.393, 10.145, 23.745], [0.362, 3.012, 16.371], [9.639, 10.153, 23.737], [8.489, 1.402, 23.308], [7.233, 1.403, 21.723], [0.406, 10.273, 16.32], [8.586, 6.643, 19.444], [9.961, 1.406, 21.924], [4.706, 1.396, 21.923], [3.378, 10.073, 19.927], [3.679, 6.511, 16.353], [4.711, 4.899, 21.932], [3.242, 8.394, 23.32], [6.098, 6.579, 19.989], [4.768, 6.601, 18.172], [8.489, 4.902, 23.312], [10.052, 10.079, 18.259], [5.823, 10.148, 22.212], [0.807, 3.304, 20.031], [6.037, 3.242, 19.964], [0.622, 8.325, 18.238], [1.986, 1.407, 21.735], [4.71, 8.396, 21.929], [8.832, 4.336, 14.49], [7.199, 6.654, 23.69], [6.408, 7.435, 13.05], [0.58, 6.653, 22.22], [5.828, 6.649, 22.217], [3.245, 4.896, 23.325], [10.089, 3.227, 18.342], [5.884, 8.385, 18.1], [8.679, 1.389, 17.659], [5.864, 1.364, 18.215], [0.865, 5.036, 17.988], [1.219, 6.994, 16.006], [7.109, 2.916, 16.188], [8.589, 8.927, 13.926], [1.256, 1.474, 14.367], [2.164, 5.088, 16.257], [1.916, 1.504, 16.433], [9.049, 1.444, 14.977], [5.936, 5.754, 14.976], [6.068, 4.965, 17.868], [7.52, 4.943, 15.886], [8.686, 8.619, 17.861], [10.405, 3.26, 14.4], [10.016, 10.146, 14.35], [3.178, 3.158, 16.465], [7.979, 7.761, 11.601], [4.552, 8.15, 14.595], [2.713, 8.289, 15.755], [3.532, 4.884, 18.197], [8.602, 6.6, 16.17], [6.54, 9.402, 14.237], [6.928, 0.197, 15.862], [8.59, 3.071, 19.739]]}, "structure_after_r2SCAN": {"cell_angstrom": [10.5, 10.5, 29.0], "elements": "Si O O Si O O O O O O O O O O Si O O O O Si O Si O Si O O O Si O O Si O Si Si O O O O O Si O O Si Si Si Si Si O O O O O O Si Si O O O Si Si Si Si O O O O O O Si Si O O O O Hf O O Hf Hf O O Hf O O O O O Hf Hf O O Hf Hf O O Hf O O O O O Hf O O O Hf Hf Hf O O Hf O O O Hf O O O O O O O O Hf O Hf Hf Hf Hf O O O O O O O O Hf Hf Hf Hf O O O O O O O O Zr Zr O O O Zr O Zr Zr O Lu O Zr O O Lu O O", "tags": "10011111001101001000000010101101100110010001010000011001001111001111100122122122222111111222112121112121222112121222112211221121211122121222111111111111111111111111111", "positions_angstrom": [[5.88, 5.519, 9.845], [6.033, 1.217, 6.29], [3.886, 8.082, 8.606], [3.332, 5.229, 11.754], [0.817, 2.425, 11.592], [1.456, 9.331, 13.684], [10.049, 0.771, 9.713], [6.715, 4.191, 10.396], [4.447, 2.524, 8.016], [1.002, 2.716, 5.253], [3.16, 3.616, 12.03], [1.188, 4.443, 14.2], [8.086, 0.843, 7.976], [1.378, 7.694, 9.671], [3.244, 1.565, 8.546], [6.092, 9.52, 7.822], [1.887, 5.842, 11.408], [9.304, 9.105, 8.024], [6.905, 5.936, 6.018], [1.547, 9.244, 5.857], [5.449, 5.414, 8.269], [9.769, 4.477, 8.486], [0.288, 3.91, 7.385], [2.596, 6.413, 5.98], [6.766, 1.624, 10.149], [10.462, 9.365, 5.578], [7.957, 9.786, 10.235], [6.982, 0.121, 6.992], [3.879, 5.949, 13.103], [4.435, 5.458, 10.606], [2.14, 1.703, 5.868], [9.923, 7.065, 11.341], [5.086, 6.787, 13.797], [4.805, 9.402, 8.793], [7.857, 9.764, 5.924], [8.798, 3.3, 9.067], [2.918, 0.944, 12.417], [8.753, 5.523, 7.795], [1.642, 5.239, 5.382], [2.46, 2.262, 11.542], [5.622, 3.816, 6.117], [9.032, 7.354, 5.961], [8.516, 5.862, 6.231], [7.703, 1.462, 15.852], [4.952, 2.414, 6.466], [10.028, 1.468, 11.198], [9.152, 8.893, 6.389], [4.192, 6.049, 5.96], [2.104, 0.169, 5.316], [2.278, 7.878, 5.275], [9.487, 4.816, 5.37], [2.826, 1.935, 10.027], [9.971, 0.298, 12.263], [5.515, 5.344, 6.633], [2.284, 7.912, 8.357], [5.343, 9.757, 10.277], [2.138, 6.531, 7.535], [2.01, 1.713, 7.504], [8.915, 10.362, 8.98], [2.222, 0.271, 13.713], [0.666, 6.475, 10.532], [7.724, 2.963, 10.245], [3.814, 0.082, 8.384], [1.738, 9.137, 7.46], [0.13, 5.222, 9.622], [8.787, 2.527, 11.456], [6.786, 6.785, 10.178], [3.032, 0.126, 15.125], [6.597, 0.148, 10.812], [0.465, 4.179, 5.795], [3.65, 2.209, 5.518], [6.54, 10.593, 12.38], [6.876, 10.127, 23.375], [1.628, 3.116, 23.392], [7.141, 8.369, 19.219], [1.628, 10.12, 23.38], [4.072, 6.613, 23.441], [1.803, 8.333, 19.315], [5.5, 3.116, 21.9], [9.316, 3.12, 23.438], [6.876, 3.123, 23.368], [0.255, 10.121, 21.908], [9.317, 6.623, 23.432], [0.558, 1.412, 17.988], [8.263, 10.226, 19.439], [3.131, 1.132, 17.691], [3.024, 2.991, 19.47], [4.292, 3.043, 17.918], [7.09, 4.836, 19.238], [1.628, 6.623, 23.39], [4.072, 3.111, 23.436], [0.258, 3.122, 21.917], [1.834, 4.969, 19.372], [8.479, 4.668, 17.58], [9.641, 4.87, 21.623], [4.491, 10.082, 18.173], [1.664, 8.368, 21.428], [0.512, 10.104, 19.742], [5.766, 10.076, 19.768], [3.012, 8.74, 17.416], [6.912, 8.37, 21.423], [9.512, 6.718, 17.541], [9.639, 8.372, 21.617], [0.611, 6.587, 19.835], [1.667, 4.873, 21.435], [8.17, 8.371, 23.005], [2.92, 1.363, 23.013], [7.095, 1.387, 19.286], [3.101, 6.785, 19.344], [6.914, 4.878, 21.419], [1.959, 1.252, 19.437], [4.071, 10.113, 23.439], [0.101, 2.986, 16.065], [9.317, 10.121, 23.431], [8.167, 1.371, 23.002], [6.911, 1.371, 21.417], [0.155, 10.22, 16.073], [8.263, 6.601, 19.205], [9.64, 1.374, 21.618], [4.384, 1.364, 21.617], [3.098, 10.036, 19.653], [3.482, 6.464, 16.055], [4.39, 4.867, 21.626], [2.92, 8.363, 23.014], [5.78, 6.54, 19.699], [4.502, 6.539, 17.897], [8.168, 4.87, 23.005], [9.781, 10.028, 17.978], [5.502, 10.117, 21.906], [0.485, 3.29, 19.726], [5.72, 3.197, 19.687], [0.378, 8.281, 17.92], [1.664, 1.376, 21.429], [4.388, 8.364, 21.623], [8.644, 4.318, 14.154], [6.877, 6.622, 23.384], [6.251, 7.451, 12.885], [0.258, 6.621, 21.914], [5.506, 6.617, 21.911], [2.923, 4.864, 23.019], [9.804, 3.176, 18.034], [5.608, 8.348, 17.811], [8.483, 1.38, 17.376], [5.595, 1.339, 17.904], [0.591, 5.021, 17.67], [1.063, 6.958, 15.639], [6.97, 2.889, 15.865], [8.429, 8.878, 13.654], [1.085, 1.393, 14.155], [1.915, 5.082, 15.93], [1.668, 1.514, 16.188], [8.879, 1.392, 14.668], [5.823, 5.822, 14.86], [5.791, 4.897, 17.605], [7.406, 4.906, 15.62], [8.424, 8.557, 17.62], [10.18, 3.198, 14.04], [9.88, 10.07, 14.126], [2.933, 3.124, 16.186], [7.99, 7.777, 11.576], [4.424, 8.195, 14.426], [2.536, 8.258, 15.482], [3.248, 4.852, 17.909], [8.542, 6.536, 15.902], [6.37, 9.407, 14.055], [6.811, 0.143, 15.679], [8.284, 3.028, 19.444]]}, "run_times": ["melt and quench of 2 cells with the learned potential PET-MAD, 64 runs (167 atoms): 2,313 to 8,141 s each on 4 vCPUs (AMD EPYC, Intel Xeon).", "r²SCAN relaxation, 128 runs (167 atoms): 123 to 738 s each on 16 vCPUs (AMD EPYC, Intel Xeon).", "HSE06 single point, 4 runs (167 atoms): 659 to 696 s each on 16 vCPUs (AMD EPYC)."]}